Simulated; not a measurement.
{"formula": "Sr2Ir4AlGe3", "space_group": "P-4m2", "property": "electric field gradients and quadrupole couplings", "method": {"name": "r²SCAN", "program": "dft", "known_error": "These runs use's own PAW data, which differ from the ground state's."}, "notes": ["The gradients are for atoms at rest. Vzz is the tensor's principal value of largest size. A coupling is the size of eQVzz/h, for the isotope's tabulated quadrupole moment Q (Stone, IAEA, INDC(NDS)-0833, 2021). A site's number counts its element's sites in the structure's order.", "Spin–orbit coupling is left out, which can move the gradients at and beside Ir. In our tests it moved some heavy elements' by next to nothing, and Bi's in Bi₂Se₃ by over half."], "caution": "Some of these results are doubtful; see the notes after them.", "structure": {"cell": {"a": 4.226, "c": 10.482}, "sites": [["Sr", "2g", 0, 0.5, 0.2481], ["Ir", "1a", 0, 0, 0], ["Ir", "1b", 0.5, 0.5, 0], ["Ir", "2g", 0, 0.5, 0.6301], ["Al", "1c", 0.5, 0.5, 0.5], ["Ge", "1d", 0, 0, 0.5], ["Ge", "2g", 0, 0.5, 0.8748]], "relaxed_in": "r²SCAN", "starting_structure": "a calculated one from the Alexandria database"}, "values": {"sites": {"Sr": {"Vzz_1e21_V_per_m2": 1.43, "asymmetry": 0.21, "isotope": "87Sr", "quadrupole_coupling_size_MHz": 10.5, "highest_NQR_line_MHz": 1.75}, "Ir1": {"Vzz_1e21_V_per_m2": 14.6, "asymmetry": 0.0, "Vzz_axis": "along c", "isotope": "191Ir", "quadrupole_coupling_size_MHz": 288, "highest_NQR_line_MHz": 144}, "Ir2": {"Vzz_1e21_V_per_m2": 14.2, "asymmetry": 0.0, "Vzz_axis": "along c", "isotope": "191Ir", "quadrupole_coupling_size_MHz": 280, "highest_NQR_line_MHz": 140}, "Ir3": {"Vzz_1e21_V_per_m2": -15.4, "asymmetry": 0.65, "Vzz_axis": "along c (towards a neighbouring Ge)", "isotope": "191Ir", "quadrupole_coupling_size_MHz": 304, "highest_NQR_line_MHz": 163}, "Al": {"Vzz_1e21_V_per_m2": -0.7, "asymmetry": 0.0, "isotope": "27Al", "quadrupole_coupling_size_MHz": 2.49, "highest_NQR_line_MHz": 0.748}, "Ge1": {"Vzz_1e21_V_per_m2": -4.68, "asymmetry": 0.0, "isotope": "73Ge", "quadrupole_coupling_size_MHz": 22.2, "highest_NQR_line_MHz": 3.7}, "Ge2": {"Vzz_1e21_V_per_m2": -3.55, "asymmetry": 0.02, "isotope": "73Ge", "quadrupole_coupling_size_MHz": 16.8, "highest_NQR_line_MHz": 2.81}}}, "ground_state": {"method": "r²SCAN", "program": "dft", "energy_above_hull_meV_per_atom": 57, "magnetic_order": "none"}, "notes_on_the_results": {"notes": ["By Löwdin's projections in the DFT code, Ir1's d orbitals hold 8.10 electrons, and dxy + dx²−y² − (dxz + dyz)/2 − dz² is −0.24, with z along the axis of Vzz; Ir2's d orbitals hold 8.10 electrons, and dxy + dx²−y² − (dxz + dyz)/2 − dz² is −0.23, with z along the axis of Vzz; Ir3's d orbitals hold 8.24 electrons, and dxy + dx²−y² − (dxz + dyz)/2 − dz² is +0.08, with z along the axis of Vzz. These counts move charge from anions to cations, so they compare only between sites with like neighbours, and to about 0.03 electron. A positive imbalance makes Vzz more positive, but uneven p orbitals, which aren't counted, often outweigh it.", "The gradient at Ir1, Ir2 and Ir3 is less sure than the known error says.", "At Sr, Al, Ge1 and Ge2, a coarser mesh of k-points may change the gradient by up to a quarter, or by 0.04 × 10²¹ V/m² where it is small."]}, "run_times": {"this_property": ["r²SCAN single point with electric field gradients (10 atoms, 2,250 k-points): 2.1 min on 4 vCPUs (Intel Xeon).", "r²SCAN single point with electric field gradients on a coarser k-mesh as a check (10 atoms, 968 k-points): 1.9 min on 4 vCPUs (Intel Xeon).", "r²SCAN single point (10 atoms, 486 k-points): 50 s on 4 vCPUs (Intel Xeon).", "Together these used 19 vCPU-minutes."]}}